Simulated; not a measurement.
{"formula": "Zr3NiIr2Ga2Al", "space_group": "Amm2", "property": "optical response and colour of a metal", "method": {"name": "r²SCAN", "program": "dft", "known_error": "In our tests on 21 metals, its reflectance near 633 nm missed the measured one by 4 percentage points in the median, but by 19 to 28 in copper, TiN and AuAl₂, and in an earlier test by 38 in VN."}, "notes": ["The spectrum is that of independent particles, without local fields or spin–orbit coupling. The free electrons' damping isn't calculated, but taken as 0.1 eV. The transitions between bands are smeared by 0.1 eV, and their lifetimes, which would smooth peaks and dips, are left out.", "A reflectance is a flat surface's at normal incidence, and the colour is that of its mirror reflection in daylight. They and ε are means over polarisations. The film is free-standing and has that mean ε, and the sunlight is AM1.5G. The sphere is far smaller than the wavelength, and a value for a range is a mean over photon energy. The dip is the lowest clear local minimum from 390 to 750 nm, and its place is only rough.", "The lowest plasmon is taken as the first energy at which ε₁ rises through zero with an ε₂ under 2, or under 5 if that zero is sharp. The strongest peak of energy loss can lie far higher. Over 8 eV ε₁ often grazes zero, so the plasmon can be many eV wide, and another zero could have counted. Its energy hasn't been tested against measurement."], "caution": "Some of these results are doubtful; see the notes after them.", "structure": {"cell": {"a": 3.428, "b": 12.371, "c": 7.088}, "sites": [["Zr", "2a", 0, 0, 0], ["Zr", "4d", 0, 0.2013, 0.4032], ["Ni", "2a", 0, 0, 0.6028], ["Ir", "4e", 0.5, 0.1646, 0.106], ["Ga", "4e", 0.5, 0.1267, 0.7269], ["Al", "2b", 0.5, 0, 0.3535]], "relaxed_in": "r²SCAN", "starting_structure": "a calculated one from the Open Quantum Materials Database"}, "values": {"unscreened_plasma_energy_of_free_electrons_eV": 3.56, "least_unscreened_plasma_energy_over_polarisations_eV": 1.58, "polarisation_of_plasmon_and_onset": "along a", "lowest_plasmon_eV": 16.89, "interband_onset_eV": null, "reflectance_percent": {"450 nm": 52, "550 nm": 52, "633 nm": 53, "650 nm": 52}, "permittivity_at_633_nm": {"ε1": 6.8, "ε2": 24}, "dip_in_reflectance": {"wavelength_nm": 560, "reflectance_percent": 51}, "interband_ε2": {"0.5 eV": 48, "0.75 eV": 21, "1 eV": 25, "1.25 eV": 26, "1.5 eV": 34, "2 eV": 24, "3 eV": 17, "5 eV": 12}, "colour_CIELAB": {"L*": 78, "a*": -1, "b*": 0, "C*": 1}, "sunlight_absorbed_by_an_opaque_piece_percent": 44, "daylight_through_a_10_nm_film_percent": 18, "width_of_hyperbolic_range_eV": 0.08, "absorption_of_a_small_sphere_in_water_um2_per_um3": {"400 to 700 nm": 12, "700 to 1350 nm": 4.2}, "mean_interband_ε2_from_800_to_2500_nm": 28}, "ground_state": {"method": "r²SCAN", "program": "dft", "energy_above_hull_meV_per_atom": 9, "magnetic_order": "none"}, "notes_on_the_results": {"notes": ["The free electrons' plasma energy is 3.56 eV (5.7 along a, 1.7 along b and 1.6 along c). The plasmon is given for light polarised along a, where the crystal conducts best. That polarisation's ε₁ first rises through zero at 1.27 eV, but with an ε₂ of 18 that is too damped to count as a plasmon. The lowest zero that is sharp, or has little loss, is the plasmon at 16.89 eV.", "Up to 8 eV, the mean ε₂ of the transitions between bands has local peaks of 34 at 1.5 eV and 19 at 3.8 eV. For light polarised along a, the ε₂ of the transitions between bands is already over 1 at 0.3 eV, the lowest energy that is looked at, so no onset is given. A clear window, in which it stays under 1 just above the plasmon, is looked for only where the plasmon lies under 5 eV.", "At 633 nm, depending on the polarisation, it reflects 50% along a, 54% along b and 54% along c, a contrast of 4 points.", "The absorption of a small sphere of it in water has no strong, clear peak between 0.5 and 5 eV, but rises to 45 μm² per μm³ by 5 eV. The sphere's plasmon needs ε₁ near −3.5 and a small ε₂.", "From 0.83 eV to 0.91 eV the crystal is hyperbolic: ε₁ is negative for one polarisation and positive for another, and in both larger in size than ε₂. The loss matters least at 0.88 eV, where ε is −22 + 15i along a, 25 + 26i along b and 27 + 26i along c. Its lower end is set by the positive ε₁, and just beyond it ε is 24 + 24i along c. Its upper end is set by the negative ε₁, and just beyond it ε is −16 + 16i along a.", "Its free electrons move almost only along one direction. Such a metal often opens a gap by a Peierls distortion, which needs a larger cell or less symmetry than the relaxation allows."]}, "run_times": {"this_property": ["r²SCAN single point with independent-particle optics (9 atoms, 396 k-points, 198-point k-mesh for the optics, 137 bands, k·p interpolation between the k-points): 2.0 min on 4 vCPUs (AMD EPYC)."]}}